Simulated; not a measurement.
{"material": "amorphous Co₇₂P₁₇Nb₆C₅", "nominal_atomic_percent": {"C": 5.0, "Co": 72.0, "Nb": 6.0, "P": 17.0}, "how_its_cells_were_made": "The learned potential PET-OMat-S 1.0 cooled 4 melts of about 100 atoms (starting temperature 2400 to 2800 K) at 66 to 76 K/ps, with its pressure corrected to DFT's, to 45% of their starting temperature, and then to 300 K in a few ps. VASP, in r²SCAN at one k-point, with collinear spin from a ferromagnetic start, then relaxed each glass's atoms and volume at 0 K. So fast a quench leaves more disorder than a real glass has, and the composition may really crystallise or unmix.", "cell": "Number 2 of 3. One cell's values scatter about the glass's.", "atoms_in_the_cell": {"C": 5, "Co": 71, "Nb": 6, "P": 17}, "structure": {"method": "A learned potential's quench, relaxed in r²SCAN by VASP.", "cubic_cell_side_angstrom": 10.293, "positions_angstrom": {"C": [[9.12, 9.35, 2.32], [8.1, 1.91, 7.38], [7.43, 7.06, 10.01], [1.5, 3.95, 5.77], [0.86, 2.69, 9.48]], "Co": [[5.03, 0.83, 2.25], [4.93, 2.17, 8.55], [2.92, 5.28, 5.56], [10.0, 3.09, 5.22], [1.4, 4.1, 3.84], [7.53, 6.38, 4.2], [5.0, 2.86, 0.62], [8.23, 0.9, 5.78], [2.58, 8.2, 8.78], [8.33, 6.54, 6.62], [8.68, 7.81, 8.71], [5.44, 6.83, 10.14], [4.27, 1.03, 6.34], [10.1, 0.69, 1.8], [0.52, 4.43, 10.03], [4.59, 5.19, 1.48], [7.16, 2.09, 1.82], [0.18, 0.99, 9.55], [1.1, 3.57, 7.67], [5.9, 7.67, 5.46], [3.68, 7.52, 4.74], [7.39, 3.29, 4.63], [3.31, 2.66, 2.5], [4.62, 3.24, 4.98], [1.78, 0.08, 7.49], [8.67, 1.56, 3.51], [7.22, 5.65, 8.72], [6.32, 2.36, 6.63], [4.16, 8.89, 6.83], [7.37, 10.04, 1.93], [9.28, 9.3, 0.28], [1.66, 9.67, 0.2], [2.83, 7.1, 0.85], [7.75, 8.89, 6.56], [3.64, 0.2, 8.98], [0.41, 5.41, 6.04], [1.99, 5.68, 8.3], [9.16, 2.61, 0.44], [2.24, 6.41, 3.18], [10.02, 6.14, 3.67], [4.67, 9.71, 4.22], [5.16, 5.7, 4.15], [6.0, 10.26, 7.99], [2.15, 4.62, 1.47], [0.98, 1.75, 3.47], [4.13, 9.13, 0.75], [8.89, 5.94, 0.14], [5.32, 4.41, 9.15], [5.72, 3.49, 2.88], [7.05, 4.22, 0.72], [9.97, 1.73, 7.37], [7.24, 2.32, 8.99], [10.0, 9.41, 6.51], [3.92, 3.86, 7.21], [2.78, 3.35, 9.58], [6.29, 1.29, 4.14], [4.32, 6.34, 7.78], [8.36, 3.79, 7.14], [2.6, 0.22, 2.46], [6.34, 7.62, 7.81], [2.09, 2.19, 5.78], [6.79, 8.8, 10.19], [9.83, 9.73, 4.07], [1.34, 2.34, 1.05], [9.82, 5.61, 8.24], [0.57, 7.31, 10.03], [7.35, 9.1, 4.09], [8.44, 0.05, 8.34], [0.56, 7.47, 7.41], [5.75, 0.71, 0.04], [1.07, 7.54, 5.01]], "Nb": [[2.17, 9.68, 5.04], [9.34, 3.9, 2.49], [8.33, 7.41, 1.95], [0.79, 8.44, 2.28], [6.13, 5.08, 6.36], [5.61, 7.86, 2.54]], "P": [[9.1, 7.86, 4.96], [3.24, 8.43, 2.77], [8.77, 4.91, 5.16], [3.35, 1.22, 0.6], [0.23, 0.95, 5.44], [2.77, 1.94, 7.84], [0.31, 9.22, 8.74], [3.52, 4.6, 3.4], [0.4, 5.99, 1.58], [3.53, 5.46, 9.82], [8.58, 4.07, 9.33], [6.12, 10.07, 5.8], [3.56, 1.36, 4.21], [6.6, 5.5, 2.43], [2.6, 7.27, 6.66], [8.02, 0.8, 0.07], [4.79, 8.63, 9.0]]}}, "density": {"method": "The volume that VASP's r²SCAN gave after the learned potential's quench.", "known_error": "Against 31 measured amorphous metals it was 3% high on average, and its root-mean-square error in a change was 9%.", "g_per_cm3": 8.11}}